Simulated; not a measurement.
{"material": "amorphous GeO₂", "defect": "B in place of Ge", "method": "These results are calculated by density functional theory, in the hybrid HSE06 unless a key names another functional. The film is modelled by 6 periodic cells, with no surface, which were chosen from 11 for a low energy and a wide gap. First the learned potential PET-MAD-S 1.6 quenched them from the melt at about 60 K/ps, with springs to keep hot anions from pairing. r²SCAN then aged each by keeping whichever of over 100 local disturbances lowered it, and r²SCAN+rVV10 relaxed it to zero stress. Plain r²SCAN then relaxed its atoms once more. Each site is a random Ge atom of a cell. The film only relaxes about the defect, and isn't melted or annealed with it, so an impurity that was there during growth may be bonded otherwise. Our plane-wave PAW DFT code relaxed each charge at fixed volume and spin, first in r²SCAN (500 eV) from distorted starts and from the neighbouring charges' structures, and then in HSE06 (450 eV) from the best of those, at the k-point (¼, ¼, ¼), with Γ too for the band edges. Spin–orbit coupling and zero-point motion are left out. Charged cells have Kumagai and Oba's correction, and vertical levels that of Gake et al., both in our own code, with the film's dielectric constants from perturbation theory in r²SCAN, at Γ in one to three of its cells.", "known_error": "In our tests, mostly on vacancies, H and main-group guests in oxides and nitrides, a site's thermodynamic level in HSE06 moved by 0.05 eV in VASP at the same structures (root mean square), by 0.2 in a cell four times as large, and by 0.2 with 60% more starts, which moved a mean of six sites by 0.1. Most hardly moved, and a few by 1 eV or more. Those starts moved HSE06's vertical levels by 0.4 eV, and formation energies in both HSE06 and r²SCAN by 0.2, apart from two sites in Si₃N₄. Where we compared them, HSE06's gaps of such cells lay from about 1.5 eV under measured ones (SiO₂ and AlN) to about 1 over (Nb₂O₅), so whether a level near an edge is in a real film's gap isn't settled.", "check_against_measurements": "In HSE06, eleven vertical levels in amorphous oxides were 0.9 eV from measured absorption, photoemission and detrapping energies (root mean square), which misses our bar of 0.6, though an absorption also has the attraction that these leave out. The error in a change was 1.2 eV, against 2.1 for predicting none. HSE06's thermodynamic levels in two silicate glasses failed against redox potentials in melts: under 80% of pairs were in order, and changes were worse than predicting none. A melt compensates each charge and these cells don't, and the errors follow the defect's charge, by about 1 eV for each unit.", "definitions": "A level is the Fermi level at which two relaxed charges are equal in energy, whatever barrier lies between them. A vertical level keeps the atoms of its first charge, and has no attraction between electron and hole. Each method's edges are its own highest filled and lowest empty levels of the same cell with nothing added. They can be tail states, and they and the film's own traps can lie on the miscoordinated atoms that a fast quench leaves. U is the level at which a charge gains an electron less that at which it loses one. It is given only at sites where every carrier is on or beside the defect, and the spin on the B changes in both steps with no bond between anions made or broken, so its mean needn't be the difference of the mean levels. A carrier counts as spread if under about half of it lies in a sphere of 15 atoms' volume. So small a cell can't hold a shallow, hydrogen-like state. A state with no unpaired electron is spin-restricted. Each method has its own state of each charge, which is the lowest that it found, except that one with a spread carrier has to be 0.7 eV lower to count, and one with a carrier trapped elsewhere 0.5 eV. Charges that weren't tried can be lower, as the film itself can trap further carriers. A bond is any contact within 0.45 Å of the covalent radii's sum that no third atom bridges at over 80°. Formation energies have the Fermi level at the method's own valence edge, and exchange atoms with α-rhombohedral B and Ge. They leave out what the glass itself gained, where undoing the defect shows a gain. If the B held all the change, its formal valence would be the charge plus 4. An atom's spin or share is that in its Voronoi cell.", "charges_tried": ["0", "−1"], "site": "5 of 6", "place_angstrom": [5.05, 1.23, 6.77], "bonds_of_the_Ge_that_was_there_in_r2scan": "O at 1.73, O at 1.75, O at 1.75, O at 1.76 Å", "the_host_cells_atoms_by_number_of_bonds_in_r2scan": {"Ge": {"4": 36}, "O": {"2": 72}}, "structure_before_relaxing_made_from_the_r2scan_host": {"lattice_angstrom": [[12.326, -0.205, -0.277], [-0.206, 11.805, -0.128], [-0.279, -0.127, 11.4]], "positions_angstrom": {"Ge1": [4.34, 6.1, 3.84], "Ge2": [3.3, 0.14, 9.24], "Ge3": [2.19, 4.35, 8.9], "Ge4": [5.08, 2.06, 2.57], "Ge5": [4.16, 5.97, 7.0], "Ge6": [8.89, 7.92, 3.61], "Ge7": [11.45, 9.47, 8.55], "Ge8": [4.36, 2.43, 10.8], "Ge9": [7.1, 5.72, 4.65], "Ge10": [1.97, 9.57, 7.82], "Ge11": [6.59, 3.94, 7.17], "Ge12": [1.63, 4.59, 3.51], "Ge13": [11.07, 9.94, 3.8], "Ge14": [8.91, 7.89, 9.43], "Ge15": [0.25, 2.47, 1.56], "Ge16": [8.96, 4.91, 8.85], "Ge17": [4.72, 11.15, 3.91], "Ge18": [4.97, 8.71, 7.75], "Ge19": [1.49, 6.27, 11.2], "Ge20": [6.52, 8.93, 5.05], "Ge21": [4.21, 7.78, 1.2], "Ge22": [-0.07, 11.8, -0.16], "Ge23": [9.91, 2.14, 8.42], "Ge24": [1.78, 11.07, 4.94], "Ge25": [0.57, 1.84, 8.25], "Ge26": [-0.16, 6.57, 2.27], "Ge27": [1.33, 9.04, 0.97], "Ge28": [6.85, 10.15, 9.62], "Ge29": [10.08, 4.5, 0.68], "Ge30": [7.22, 1.48, 10.13], "Ge31": [10.77, -0.15, 6.56], "Ge32": [2.85, 2.35, 4.96], "Ge33": [10.52, 0.23, 1.87], "Ge34": [8.05, 2.21, 1.78], "Ge35": [7.4, 8.48, 0.58], "O36": [3.23, 10.33, 4.32], "O37": [3.37, 3.57, 9.93], "O38": [3.03, 5.42, 2.92], "O39": [0.95, 1.52, 0.26], "O40": [9.11, 6.57, 8.31], "O41": [0.83, 5.72, 1.1], "O42": [0.9, 7.92, 10.92], "O43": [11.26, 3.22, 0.68], "O44": [4.82, 0.31, 2.57], "O45": [10.51, 10.1, 7.22], "O46": [8.13, 7.38, 10.91], "O47": [8.25, 8.95, 4.89], "O48": [11.92, 1.11, 2.44], "O49": [7.26, 4.5, 8.68], "O50": [7.61, 4.64, 5.91], "O51": [4.96, 4.43, 6.87], "O52": [0.27, 5.69, 3.72], "O53": [1.84, 3.76, 5.03], "O54": [7.19, -0.01, 9.24], "O55": [3.48, 6.52, 0.2], "O56": [4.59, 0.12, 8.04], "O57": [5.86, 2.55, 9.88], "O58": [3.05, 9.11, 1.33], "O59": [0.45, 8.76, 8.11], "O60": [2.81, 5.73, 8.04], "O61": [5.49, 0.42, 5.3], "O62": [8.57, 6.21, 3.86], "O63": [5.26, 9.51, 9.26], "O64": [1.95, 0.91, 4.52], "O65": [11.51, 1.82, 9.05], "O66": [6.77, 2.4, 2.94], "O67": [8.04, 8.41, 2.18], "O68": [6.19, 7.2, 5.11], "O69": [1.93, 1.17, 9.05], "O70": [0.47, 10.14, 4.3], "O71": [5.85, 9.59, 6.51], "O72": [3.6, 6.4, 5.4], "O73": [4.69, 7.49, 2.85], "O74": [10.52, 8.55, 9.69], "O75": [5.76, 5.04, 3.75], "O76": [10.76, 0.04, 0.12], "O77": [9.85, 3.79, 7.83], "O78": [0.74, 10.65, 0.89], "O79": [4.7, 2.92, 1.1], "O80": [6.48, 2.19, 7.13], "O81": [3.96, 0.72, 10.73], "O82": [5.35, 7.01, 7.78], "O83": [0.32, 8.25, 2.21], "O84": [8.77, 2.19, 9.74], "O85": [7.5, 10.12, -0.07], "O86": [5.73, 8.04, 0.39], "O87": [-0.04, 0.96, 6.87], "O88": [5.91, 9.89, 3.72], "O89": [9.18, 1.11, 2.51], "O90": [10.6, 8.24, 3.83], "O91": [9.54, 0.94, 7.18], "O92": [7.43, 1.29, 0.43], "O93": [7.95, 9.15, 8.67], "O94": [2.52, 10.31, 9.31], "O95": [3.27, 8.54, 7.31], "O96": [9.59, 4.95, 10.46], "O97": [1.19, 3.42, 7.83], "O98": [1.78, 10.89, 6.68], "O99": [1.07, 5.17, 9.96], "O100": [1.54, 3.29, 2.34], "O101": [10.51, 5.95, 1.6], "O102": [3.54, 2.09, 6.54], "O103": [10.4, 10.38, 2.26], "O104": [-0.26, 11.12, 9.6], "O105": [10.32, 11.2, 4.77], "O106": [8.61, 3.82, 1.36], "O107": [4.12, 2.75, 3.84], "B108": [5.05, 1.23, 6.77]}}, "gap_in_hse06_ev": 5.19, "gap_in_r2scan_ev": 3.9, "levels": [{"charges": "0/−1", "above_valence_edge_in_hse06_ev": 1.55, "below_conduction_edge_in_hse06_ev": 3.64, "above_valence_edge_in_r2scan_ev": 1.06, "notes_on_hse06": ["Here the spin changes on the atoms beside the B, and hardly on the B itself."]}], "vertical_levels": [{"from_charge": "0", "to_charge": "−1", "above_valence_edge_in_hse06_ev": 4.32, "below_conduction_edge_in_hse06_ev": 0.87}], "states_in_hse06": [{"charge": "0", "unpaired_electrons": 1, "carriers": "on or beside the defect", "lowest_of_the_charges_tried_at_fermi_levels": "below 1.55 eV", "formation_energy_in_r2scan_ev": 0.23, "bonds_of_the_added_B": "O at 1.36, O at 1.38, O at 1.39 Å", "atoms_with_most_spin": [{"atom": "O56", "spin": 0.92, "from_the_added_atom_angstrom": 2.7, "bonds": "Ge at 1.79 Å"}], "other_minima": [{"uncorrected_energy_over_this_in_hse06_ev": -0.4, "unpaired_electrons": 1, "carriers": "some trapped elsewhere in the film"}], "unpaired_electrons_tried_in_either_method": [1], "starts": {"HSE06": 4, "r²SCAN": 11}, "largest_force_ev_per_angstrom": 0.011, "relaxed_positions_of_atoms_that_moved_over_0.15_angstrom": {"Ge2": [3.2, 0.02, 9.31], "Ge11": [6.57, 3.93, 7.02], "Ge17": [4.82, 11.26, 3.95], "Ge32": [3.02, 2.32, 4.98], "O36": [3.35, 10.47, 4.47], "O43": [11.37, 3.28, 0.53], "O48": [11.8, 1.23, 2.46], "O49": [7.25, 4.36, 8.55], "O53": [2.04, 3.75, 5.1], "O56": [4.37, -0.05, 7.97], "O61": [5.72, 0.56, 5.24], "O63": [5.16, 9.64, 9.22], "O64": [1.95, 0.96, 4.72], "O67": [8.09, 8.57, 2.19], "O80": [6.44, 2.22, 6.71], "O89": [9.06, 0.95, 2.5], "O94": [2.35, 10.23, 9.41], "O96": [9.4, 4.92, 10.5], "O102": [4.08, 1.95, 6.32], "O106": [8.75, 3.74, 1.48], "O107": [4.08, 2.73, 3.67], "B108": [5.4, 1.57, 6.1]}}, {"charge": "−1", "unpaired_electrons": 0, "lowest_of_the_charges_tried_at_fermi_levels": "above 1.55 eV", "formation_energy_in_r2scan_ev": 1.29, "correction_included_in_hse06_ev": 0.36, "bonds_of_the_added_B": "O at 1.36, O at 1.37, O at 1.37 Å", "other_minima": [{"uncorrected_energy_over_this_in_hse06_ev": 0.62, "unpaired_electrons": 0}], "unpaired_electrons_tried_in_either_method": [0], "starts": {"HSE06": 2, "r²SCAN": 9}, "largest_force_ev_per_angstrom": 0.031, "relaxed_positions_of_atoms_that_moved_over_0.15_angstrom": {"Ge5": [4.3, 5.8, 7.03], "Ge11": [6.79, 3.96, 7.41], "Ge13": [10.95, 10.01, 3.75], "Ge14": [8.94, 8.07, 9.45], "Ge16": [9.08, 5.11, 8.91], "Ge24": [1.71, 11.01, 4.82], "Ge28": [6.78, 10.29, 9.62], "Ge30": [7.06, 1.78, 9.56], "Ge33": [10.4, 0.21, 1.68], "Ge34": [7.92, 2.25, 1.39], "O36": [3.1, 10.22, 4.13], "O37": [2.99, 3.52, 10.18], "O38": [3.12, 5.29, 2.95], "O40": [9.27, 6.76, 8.35], "O43": [11.35, 3.29, 0.58], "O46": [8.18, 7.52, 10.92], "O48": [11.71, 1.15, 2.37], "O49": [7.36, 4.85, 8.83], "O51": [5.14, 4.29, 6.96], "O54": [6.97, 0.07, 9.13], "O56": [4.41, 0.08, 7.78], "O57": [5.57, 2.8, 9.64], "O60": [2.94, 5.61, 8.07], "O61": [5.0, 0.3, 5.49], "O66": [6.75, 2.4, 2.69], "O70": [0.34, 10.2, 4.18], "O72": [3.7, 6.21, 5.44], "O74": [10.53, 8.75, 9.72], "O76": [10.81, -0.06, 0.0], "O77": [9.89, 3.93, 7.89], "O79": [4.51, 2.81, 1.06], "O80": [7.18, 2.32, 7.74], "O81": [3.98, 0.72, 10.57], "O89": [8.94, 1.0, 2.04], "O91": [9.57, 1.09, 7.07], "O92": [7.13, 1.67, -0.01], "O93": [7.95, 9.31, 8.73], "O96": [9.74, 5.12, 10.51], "O98": [1.74, 10.79, 6.55], "O99": [1.01, 5.37, 9.84], "O102": [3.52, 1.83, 6.52], "O104": [-0.11, 11.12, 9.6], "B108": [4.33, 0.73, 6.6]}}]}